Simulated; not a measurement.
{"material": "amorphous As₄₆Si₂₁Se₃₃", "nominal_atomic_percent": {"As": 46.0, "Se": 33.0, "Si": 21.0}, "how_its_cells_were_made": "A learned potential (a NEP) cooled 6 melts of about 100 atoms (starting temperature 1200 K) at 0.7 K/ps, under 0.3 GPa, and another, PET-MAD, annealed them. VASP, in r²SCAN+rVV10 without spin, then relaxed each glass's atoms and volume at 0 K. The melts were cooled under a load, which was chosen to bring six trial glasses near their measured densities. So fast a quench leaves more disorder than a real glass has, and the composition may really crystallise or unmix.", "cells": 6, "density": {"method": "The volume that VASP's r²SCAN+rVV10 gave after the learned potential's quench.", "known_error": "It was about 4% under the measured density in 32 chalcogenide glasses and films.", "g_per_cm3": 3.94}, "thermal_conductivity": {"method": "Calculated by the harmonic theory of Allen and Feldman, in r²SCAN+rVV10 without spin, by our plane-wave PAW DFT code. That relaxed each cell's atoms again at its volume, to 0.003 eV/Å, and found its force constants by perturbation theory, at 300 eV and Γ. They were interpolated to 4×4×4 wavevectors, with the long-ranged forces of the Born charges. Those forces are left out in cells 1 and 6, where the filled and empty levels at that k-point, which may be a defect's, lie within 0.5 eV, and the levels there are smeared by 0.05 eV. A mode's diffusivity sums its couplings to the others by the heat flux, and we gave that sum's delta function a Gaussian's standard deviation of 0.51 to 0.54 meV, which is four spacings of the lower half of the modes. The modes have Bose–Einstein statistics, and the structure is frozen at every temperature. Anharmonicity, the long free paths of sound waves, any electrons' heat and a film's interfaces are left out.", "known_error": "It usually reads low, and it failed its check on changes. For about 35 chalcogenide glasses and films at room temperature, it gave a median of about 0.75 of the measured value, and 0.6 to 1.15 for eight in ten. Most bulk selenides read about 0.7, as did Ge₂Sb₂Te₅, the best-measured film, while one laboratory's films and two Te-rich glasses mostly read high. It followed the changes among bulk Ge–Ga–Se glasses, but among like tellurides it did worse than assuming none. Other temperatures are unchecked, and many such glasses soften or crystallise below 600 K.", "numerical_tests": "In tests on about ten chalcogenide cells, another k-point moved the value at 300 K by up to 4%, and the recommended 500 eV by about 1% at most. Leaving out the Born charges' forces lowered it by 2 to 6%. VASP's force constants, with our own sum, gave 7% more in one cell. Twice the atoms moved GeSe₂'s by −1 ± 3%.", "at_300_k_w_per_m_k": 0.153, "its_standard_error_over_the_cells": 0.003, "by_cell_at_300_k_w_per_m_k": {"1": 0.147, "2": 0.164, "3": 0.14, "4": 0.156, "5": 0.153, "6": 0.158}, "thermal_diffusivity_at_300_k_mm2_per_s": 0.113, "by_temperature_w_per_m_k": {"100 K": 0.133, "150 K": 0.143, "200 K": 0.148, "250 K": 0.151, "300 K": 0.153, "400 K": 0.155, "500 K": 0.156, "600 K": 0.156}}, "minimum_thermal_conductivity": {"method": "Cahill and Pohl's formula, for comparison, with the speeds of sound from Voigt's averages of VASP's r²SCAN+rVV10 elastic constants. For those a learned potential proposed how the ions follow a strain.", "known_error": "It reads high. For about 35 chalcogenides, the value at 300 K was a median 1.3 times the measured one, and 1.1 to 2.1 for eight in ten. Such cells' Young's moduli average about 14% under the measured ones, so the speeds are probably a little low.", "longitudinal_and_transverse_speeds_km_per_s": [2.57, 1.41], "at_300_k_w_per_m_k": 0.32, "at_high_temperature_w_per_m_k": 0.33}, "thermodynamics": {"method": "Our harmonic sums over the same r²SCAN+rVV10 modes of our DFT code, at constant volume.", "known_error": "They weren't checked against measurements. They leave out anharmonicity, expansion, the glass transition and the configurational entropy.", "heat_capacity_j_per_g_k": {"100 K": 0.222, "150 K": 0.278, "200 K": 0.311, "250 K": 0.33, "300 K": 0.342, "400 K": 0.356, "500 K": 0.363, "600 K": 0.366}, "vibrational_entropy_at_300_k_j_per_k_and_mole_of_atoms": 35.2, "zero_point_energy_mev_per_atom": 35.5}, "vibrations": {"method": "Our sums over the same harmonic r²SCAN+rVV10 modes and Allen–Feldman diffusivities of our DFT code, with the cells pooled. A participation ratio is 1 where all atoms share a mode's energy equally.", "known_error": "They weren't checked against measurements. In four cells of various glasses, VASP's wavenumbers agreed within about 5 cm⁻¹ (root mean square). So small a cell describes the lowest band poorly, and overstates a localised mode's participation ratio.", "columns": ["per cent of the modes", "their mean diffusivity in mm²/s", "per cent of the conductivity at 300 K", "their mean participation ratio at Γ", "per cent of the infrared intensity at Γ, by the Born charges of cells 2, 3, 4 and 5"], "by_wavenumber_per_cm": {"0 to 50": [11.2, 0.356, 38.6, 0.39, 0.5], "50 to 100": [19.2, 0.188, 34.6, 0.4, 2.3], "100 to 150": [17.9, 0.098, 16.6, 0.37, 2.2], "150 to 200": [7.9, 0.035, 2.6, 0.17, 2.2], "200 to 250": [18.7, 0.018, 2.9, 0.13, 7.8], "250 to 300": [4.3, 0.008, 0.3, 0.06, 2.4], "300 to 350": [2.3, 0.006, 0.1, 0.04, 9.1], "350 to 400": [7.9, 0.038, 2.2, 0.08, 43.5], "400 to 450": [8.0, 0.032, 1.8, 0.07, 24.5], "450 to 500": [2.3, 0.019, 0.3, 0.05, 5.7], "500 to 550": [0.2, 0.0, 0.0, 0.02, 0.0]}}, "dielectric_response": {"method": "Perturbation theory in r²SCAN+rVV10 by our DFT code, on one shifted k-point, with the ions' part from the harmonic modes at Γ. One soft mode can dominate that part in a cell, so these are medians over cells 2, 3, 4 and 5.", "known_error": "These weren't checked against measurements, and defect levels in a quenched cell's gap can inflate them. In 99 chalcogenide cells the electronic constant was a median 6% above that of a method in VASP, and the static one 9%. In cell 5, the program warned that the k-points may be too few for this response.", "electronic_dielectric_constant": 7.87, "static_dielectric_constant": 9.92, "mean_born_charges_e": {"As": 0.06, "Se": -1.38, "Si": 2.02}}, "run_times": ["r²SCAN+rVV10 relaxation, perturbation theory and Allen–Feldman sums in our DFT code, 2 runs (100 atoms): 717 to 785 s each on 16 vCPUs (AMD EPYC).", "r²SCAN+rVV10 relaxation, perturbation theory with a field and Allen–Feldman sums in our DFT code, 4 runs (100 atoms): 801 to 1,059 s each on 16 vCPUs (AMD EPYC)."]}